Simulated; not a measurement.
{"formula": "Sc2C", "space_group": "P-3m1", "property": "shifts of the vibrations at Γ with pressure", "method": {"name": "harmonic modes at Γ, from force constants by displacements in r²SCAN, in cells with 2% less and more volume, with the shape and atoms relaxed, in the same magnetic order", "program": "The DFT code, with our own scripts for the modes and their slopes", "known_error": "In our only test on a metal, Sb, the slope was nearly twice the measured one, while in 14 insulators without moments, half of 62 measured slopes, all under 10 cm⁻¹ per GPa, were met within 0.4."}, "notes": ["A Grüneisen parameter is −d ln ν/d ln V, and a slope is that times the frequency over the bulk modulus, both at zero pressure and 0 K.", "In our tests, two codes' Grüneisen parameters differed by up to 0.15 for lines above 170 cm⁻¹, and mostly by up to 0.4 for those from 90 to 150, and none under 90 was compared.", "The k-points can move a metal's low modes far: in our tests a denser mesh raised one by half in one metal, and made a large imaginary one real in another.", "The remaining notes are on the crystal's structure and ground state.", "A real form can lie above another if it is made at high pressure or temperature. DFT can also misrank two forms, as r²SCAN puts rutile above anatase, and hcp Co above bcc."], "caution": "Some of these results are doubtful; see the notes after them.", "values": {"highest_mode_slope_cm-1_per_GPa": 6.0, "highest_mode_gruneisen_parameter": 1.11, "least_gruneisen_parameter_of_modes_from_50_cm-1": 0.77, "modes": [{"frequency_cm-1": 208, "symmetry": "Eg", "allowed_in": "Raman", "gruneisen_parameter": 0.88, "slope_cm-1_per_GPa": 2.3, "kinetic_energy_and_motion": "Sc 100%"}, {"frequency_cm-1": 344, "symmetry": "A1g", "allowed_in": "Raman", "gruneisen_parameter": 1.25, "slope_cm-1_per_GPa": 5.4, "kinetic_energy_and_motion": "Sc 100%"}, {"frequency_cm-1": 406, "symmetry": "Eu", "allowed_in": "infrared", "gruneisen_parameter": 0.77, "slope_cm-1_per_GPa": 3.9, "kinetic_energy_and_motion": "C 88%; stretches Sc–C"}, {"frequency_cm-1": 433, "symmetry": "A2u", "allowed_in": "infrared", "gruneisen_parameter": 1.11, "slope_cm-1_per_GPa": 6.0, "kinetic_energy_and_motion": "C 88%; stretches Sc–C"}], "bulk_modulus_GPa": 80, "percent_change_of_axes_for_1_percent_of_volume": {"a": 0.27, "c": 0.45}}, "structure": {"cell": {"a": 3.338, "c": 5.611}, "sites": [["Sc", "2d", "1/3", "2/3", 0.2185], ["C", "1a", 0, 0, 0]], "relaxed_in": "r²SCAN", "starting_structure": "a calculated one from the Materials Project"}, "ground_state": {"method": "r²SCAN", "program": "dft", "energy_above_hull_meV_per_atom": 26, "magnetic_order": "antiferromagnetic"}, "notes_on_the_results": {"notes": ["If it's really a metal, free electrons largely hide the infrared lines.", "A separate calculation of its harmonic spectrum, by frozen waves, found no imaginary mode at its own wavevectors.", "The remaining notes are on the crystal's structure and ground state.", "The crystal lies 26 meV per atom above another structure of this formula, one built by analogy with a form of Lu₂C, in space group R-3m.", "Only some starts reach its moments, and DFT often gives such a metal moments that the real one lacks, so this one's may not be real."]}, "run_times": {"this_property": ["r²SCAN relaxation in a fixed cell, 5 runs (6 atoms, 972 k-points, spin-polarised): from 8 s (1 step) to 12 s (3 steps) on 16 vCPUs (AMD EPYC), summing to 54 s.", "r²SCAN finite-difference Γ-point phonons with their ground state, 3 runs (6 atoms, 972 k-points, spin-polarised): 2.6 to 5.3 min each on 16 vCPUs, summing to 11 min.", "Together these used 3.2 vCPU-hours."]}}